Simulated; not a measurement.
{"formula": "Ag2Zn5Ga4", "space_group": "C2/m", "property": "electric field gradients and quadrupole couplings", "method": {"name": "r²SCAN", "program": "dft", "known_error": "In our tests on 74 crystals, 83 quadrupole couplings of various elements lay typically 10% from the measured ones, and within 25% four times in five, though small ones can be far off."}, "notes": ["The gradients are for atoms at rest. Vzz is the tensor's principal value of largest size. A coupling is the size of eQVzz/h, for the isotope's tabulated quadrupole moment Q (Stone, IAEA, INDC(NDS)-0833, 2021). A site's number counts its element's sites in the structure's order."], "caution": "Some of these results are doubtful; see the notes after them.", "structure": {"cell": {"a": 16.93, "b": 2.794, "c": 8.836, "beta": 117.02}, "sites": [["Ag", "4i", 0.4066, 0, 0.457], ["Zn", "2a", 0, 0, 0], ["Zn", "4i", 0.2943, 0, 0.1358], ["Zn", "4i", 0.3417, 0, 0.8808], ["Ga", "4i", 0.1728, 0, 0.3863], ["Ga", "4i", 0.4667, 0, 0.2212]], "relaxed_in": "r²SCAN", "starting_structure": "a calculated one from the Alexandria database"}, "values": {"sites": {"Ag": {"Vzz_1e21_V_per_m2": -3.0, "asymmetry": 0.59}, "Zn1": {"Vzz_1e21_V_per_m2": -2.42, "asymmetry": 0.97, "isotope": "67Zn", "quadrupole_coupling_size_MHz": 7.13, "highest_NQR_line_MHz": 1.89}, "Zn2": {"Vzz_1e21_V_per_m2": -2.55, "asymmetry": 0.05, "isotope": "67Zn", "quadrupole_coupling_size_MHz": 7.52, "highest_NQR_line_MHz": 2.25}, "Zn3": {"Vzz_1e21_V_per_m2": 2.35, "asymmetry": 0.93, "isotope": "67Zn", "quadrupole_coupling_size_MHz": 6.92, "highest_NQR_line_MHz": 1.85}, "Ga1": {"Vzz_1e21_V_per_m2": 5.78, "asymmetry": 0.61, "Vzz_axis": "at 80° to its shortest bond (to Zn)", "isotope": "69Ga", "quadrupole_coupling_size_MHz": 23.9, "highest_NQR_line_MHz": 12.7}, "Ga2": {"Vzz_1e21_V_per_m2": -3.48, "asymmetry": 0.13, "Vzz_axis": "along c", "isotope": "69Ga", "quadrupole_coupling_size_MHz": 14.4, "highest_NQR_line_MHz": 7.22}}}, "ground_state": {"method": "r²SCAN", "program": "dft", "energy_above_hull_meV_per_atom": 117, "magnetic_order": "none"}, "notes_on_the_results": {"notes": ["By Löwdin's projections, Ga1's p orbital along the axis of Vzz holds 0.63 electrons, and the two across it 0.87 each on average; Ga2's p orbital along the axis of Vzz holds 1.02 electrons, and the two across it 0.80 each on average. These counts move charge from anions to cations, so they compare only between sites with like neighbours, and to about 0.03 electron. In our tests such counts followed large changes of a gradient, but not always those of about 10%.", "At Ag, Zn1, Zn2 and Zn3, a coarser mesh of k-points may change the gradient by up to a quarter, or by 0.04 × 10²¹ V/m² where it is small.", "Where the asymmetry is near 1, Vzz's sign and axis say little."]}, "run_times": {"this_property": ["r²SCAN single point with electric field gradients, 2 runs (11 atoms): 27 s (540 k-points) and 46 s (1,152 k-points) on 16 vCPUs (Intel Xeon).", "r²SCAN single point (11 atoms, 540 k-points): 36 s on 16 vCPUs (Intel Xeon).", "Together these used 29 vCPU-minutes."]}}